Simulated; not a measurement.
{"material": "amorphous Hf₀.₇Ge₀.₃O₂ on monolayer MoSe₂", "family": "amorphous insulators on monolayer channels", "design": {"channel": "MoSe2", "host": "Hf", "guest": "Ge", "share": 0.3, "nitrogen": 0}, "what": "one periodic stack of amorphous Hf₀.₇Ge₀.₃O₂ and monolayer MoSe₂, with two interfaces", "formula": "Hf28Mo12Ge12H8O84Se24", "method": "A stack is periodic, with one perfect trigonal prismatic sheet of 12 formula units between the two faces of a film of the insulator. The film was melted and quenched alone by the learned potential PET-MAD, with every mass set to 25 u, and four hydrogens on each face, which extra anions balance (two H₂O in an oxide). Restraints kept it within 21 Å, the anions apart, and each hydrogen on an anion near its face. That potential, with D3's dispersion, laid the sheet on the film and set the stack's height. Then r²SCAN+rVV10 relaxed its atoms for up to about eight steps at Γ, and r²SCAN at one other k-point lined up the sheet and the film's middle by the potentials at their atoms. The insulator's edges are medians over 6 cells of the glass alone, which PET-MAD quenched and r²SCAN relaxed. They are from PBE0 with 1/ε∞ of exact exchange, in one snapshot of PET-MAD's zero-point and 300 K vibrations. The sheet is cut from the 2H crystal, as r²SCAN+rVV10 relaxes that. Its edges are the free sheet's in HSE06, each moved as spin–orbit coupling moves r²SCAN's. The code is our DFT code, but for the crystal, the spin–orbit shifts and the glass's ε∞, which are VASP's.", "check_against_measurements": {"summary": "This method failed its check, against 20 barriers for holes by photoemission on MoS₂ and WS₂ of one or more layers. A change of insulator was 1.31 eV off (root mean square), where 0.5 was allowed and predicting no change gives 1.28. The values were 1.0 eV off, and the worst, one each of TiO₂ and ZnO, 2.5 eV. Three changes of channel on silica were 0.95 eV off, against 0.57. Six conduction edges by internal photoemission were from 0.4 eV too low to 1.4 eV too high. These figures are from before hydrogen was tethered to the anions in the melt. The channel's gap, which the barrier for electrons subtracts, is unchecked, as are the density, the permittivity and the bonds.", "properties": {}}, "caveats": ["The barriers rest on the dipoles of the film's faces, which the potential and the assumed amount of hydrogen set, and the standard errors leave that out. The potential feels no long-range field, and nothing keeps a film unpolarised. So a stack's barriers are for the film's middle, between faces whose own can differ by 2 eV. An insulator that is grown on a sheet may meet it quite differently, and its screening of the sheet's gap isn't included.", "A stack has a gap if r²SCAN gives it over 0.3 eV at its one k-point. The others are averaged in, and the mean is unsound if they are the majority.", "By our own rule, a cell is partly crystallised if its cations' strongest Bragg peak is over half a perfect crystal's. Glassy ones have 0.15 to 0.4 of it, and some lie between.", "The hybrid's gaps of these glasses can miss those of real films by about 2 eV either way. Silica's is 9.9 eV against a measured 8.9 (Afanas'ev and Stesmans, 2000).", "The quick quench leaves defects in some films, such as molecules of water, or silicon with under four anions."], "this_stack": {"electron_barrier_ev": 0.907, "hole_barrier_ev": 3.348, "r2scan_gap_at_one_k_point_ev": 2.0}, "mean_of_all_stacks": {"electron_barrier_ev": 1.415, "hole_barrier_ev": 2.844, "percent_with_a_gap": 100.0}, "partly_crystallised": false, "strongest_bragg_peak_of_the_cations": 0.312, "closest_pair_across_without_hydrogen": {"atoms": "Se–O", "angstrom": 2.88}, "hydrogens_on_no_anion": 0, "oxygens_with_two_or_more_hydrogens": 0, "quench_ps": 13.8, "structure_from_learned_potential": {"lattice_angstrom": [[11.46, 0.0, 0.0], [-5.73, 9.924, 0.0], [0.0, 0.0, 24.56]], "sites_fractional": [["Mo", 0.1668, 0.6806, 0.063], ["Se", 0.8342, 0.3466, 0.9947], ["Se", 0.8344, 0.349, 0.1288], ["Mo", 0.334, 0.014, 0.0632], ["Se", 0.0024, 0.6824, 0.9947], ["Se", 0.9999, 0.6799, 0.1302], ["Mo", 0.1675, 0.1799, 0.0634], ["Se", 0.8365, 0.849, 0.997], ["Se", 0.8357, 0.8485, 0.1305], ["Mo", 0.3326, 0.5126, 0.065], ["Se", 0.0011, 0.1797, 0.9956], ["Se", 0.002, 0.1822, 0.1308], ["Mo", 0.5002, 0.8469, 0.0648], ["Se", 0.1684, 0.5137, 0.9959], ["Se", 0.1647, 0.5134, 0.1306], ["Mo", 0.5015, 0.3475, 0.0628], ["Se", 0.1681, 0.0143, 0.9955], ["Se", 0.1684, 0.0143, 0.1308], ["Mo", 0.6678, 0.6814, 0.0636], ["Se", 0.3338, 0.3479, 0.9963], ["Se", 0.3353, 0.3456, 0.131], ["Mo", 0.8356, 0.0152, 0.0638], ["Se", 0.4968, 0.6791, 0.9989], ["Se", 0.5008, 0.6797, 0.1323], ["Mo", 0.6677, 0.1807, 0.0627], ["Se", 0.3353, 0.8471, 0.9963], ["Se", 0.3325, 0.8473, 0.1311], ["Mo", 0.8349, 0.5153, 0.0617], ["Se", 0.5006, 0.1803, 0.9953], ["Se", 0.5016, 0.1814, 0.1302], ["Mo", 0.0027, 0.8479, 0.0632], ["Se", 0.667, 0.5159, 0.995], ["Se", 0.6686, 0.5144, 0.1293], ["Mo", 0.0006, 0.3467, 0.0625], ["Se", 0.6671, 0.0118, 0.9964], ["Se", 0.6686, 0.0159, 0.1311], ["Hf", 0.8339, 0.9535, 0.6495], ["O", 0.6195, 0.466, 0.5643], ["O", 0.2572, 0.4419, 0.2448], ["O", 0.5189, 0.9628, 0.5058], ["O", 0.2553, 0.5709, 0.4883], ["O", 0.2754, 0.0011, 0.3662], ["O", 0.3006, 0.279, 0.4001], ["Ge", 0.7432, 0.5237, 0.5146], ["Ge", 0.8313, 0.5943, 0.7876], ["O", 0.263, 0.5575, 0.799], ["Hf", 0.4816, 0.3419, 0.4344], ["Ge", 0.3588, 0.4783, 0.7906], ["Hf", 0.516, 0.6547, 0.3882], ["O", 0.7811, 0.3153, 0.3609], ["O", 0.5151, 0.5555, 0.3167], ["O", 0.5011, 0.5364, 0.8305], ["O", 0.3881, 0.2629, 0.611], ["O", 0.4391, 0.5434, 0.6023], ["O", 0.0905, 0.1722, 0.498], ["Hf", 0.6908, 0.9798, 0.7641], ["Hf", 0.8152, 0.3023, 0.4856], ["O", 0.871, 0.4984, 0.5421], ["O", 0.8817, 0.3384, 0.7645], ["O", 0.9866, 0.8629, 0.8579], ["Hf", 0.3454, 0.751, 0.7705], ["O", 0.4299, 0.7761, 0.5865], ["O", 0.7551, 0.9047, 0.8302], ["O", 0.1816, 0.2318, 0.6934], ["Hf", 0.7257, 0.1814, 0.6236], ["O", 0.9608, 0.467, 0.4454], ["O", 0.7345, 0.7027, 0.2498], ["O", 0.2798, 0.8514, 0.6508], ["Hf", 0.099, 0.8369, 0.6872], ["O", 0.6346, 0.7139, 0.9034], ["O", 0.0114, 0.3443, 0.8638], ["O", 0.5293, 0.7775, 0.7942], ["O", 0.0377, 0.9834, 0.4074], ["O", 0.313, 0.5388, 0.3682], ["Hf", 0.4404, 0.0466, 0.6923], ["Hf", 0.1069, 0.1843, 0.4104], ["O", 0.3894, 0.454, 0.7227], ["O", 0.1885, 0.3183, 0.5975], ["O", 0.1419, 0.0146, 0.7855], ["Hf", 0.6529, 0.9317, 0.462], ["O", 0.5151, 0.0619, 0.6172], ["O", 0.7838, 0.6842, 0.5006], ["Hf", 0.6684, 0.277, 0.7707], ["Hf", 0.0154, 0.5772, 0.5975], ["Ge", 0.447, 0.4031, 0.5702], ["O", 0.9679, 0.7687, 0.7528], ["O", 0.335, 0.654, 0.6956], ["O", 0.6758, 0.2253, 0.5471], ["O", 0.8396, 0.9672, 0.4913], ["Ge", 0.5461, 0.7148, 0.578], ["O", 0.181, 0.5501, 0.6121], ["O", 0.4581, 0.2189, 0.4932], ["O", 0.7461, 0.5139, 0.3279], ["Hf", 0.871, 0.8293, 0.4465], ["O", 0.9591, 0.2859, 0.5325], ["O", 0.106, 0.3516, 0.439], ["O", 0.0938, 0.2584, 0.3394], ["O", 0.7866, 0.0631, 0.5829], ["O", 0.7997, 0.4841, 0.7305], ["O", 0.2309, 0.3059, 0.8037], ["O", 0.755, 0.6949, 0.7992], ["O", 0.6895, 0.7866, 0.6169], ["O", 0.709, 0.4197, 0.4555], ["O", 0.6366, 0.2129, 0.6935], ["Ge", 0.942, 0.4497, 0.7075], ["O", 0.7557, 0.1315, 0.4481], ["O", 0.0871, 0.4081, 0.7126], ["O", 0.1738, 0.7211, 0.5464], ["O", 0.7688, 0.2538, 0.2488], ["O", 0.9542, 0.7253, 0.4043], ["O", 0.2479, 0.0178, 0.5773], ["O", 0.5491, 0.5378, 0.4316], ["O", 0.9381, 0.1092, 0.7812], ["O", 0.473, 0.7977, 0.4217], ["Hf", 0.2796, 0.3743, 0.3139], ["O", 0.2074, 0.7314, 0.4262], ["O", 0.4857, 0.1158, 0.2839], ["Hf", 0.2734, 0.1808, 0.7528], ["Hf", 0.0381, 0.3026, 0.7902], ["Hf", 0.4559, 0.0837, 0.5397], ["O", 0.2646, 0.0532, 0.6866], ["Hf", 0.1558, 0.8793, 0.4221], ["Ge", 0.1398, 0.8592, 0.5484], ["Hf", 0.8843, 0.5279, 0.3832], ["O", 0.4932, 0.9279, 0.7319], ["O", 0.5606, 0.7503, 0.5094], ["Hf", 0.1807, 0.131, 0.6244], ["Ge", 0.3048, 0.7179, 0.6358], ["O", 0.2766, 0.7982, 0.8477], ["Hf", 0.6538, 0.2919, 0.2941], ["O", 0.2918, 0.9315, 0.4895], ["O", 0.0464, 0.868, 0.4946], ["O", 0.6713, 0.124, 0.8021], ["O", 0.0431, 0.5491, 0.3469], ["O", 0.4543, 0.1875, 0.7603], ["Hf", 0.1515, 0.5335, 0.4068], ["Hf", 0.2459, 0.434, 0.6672], ["O", 0.0241, 0.762, 0.6059], ["Ge", 0.6449, 0.5463, 0.2824], ["Hf", 0.92, 0.9172, 0.7908], ["Ge", 0.6274, 0.7192, 0.8324], ["Ge", 0.3756, 0.1392, 0.3254], ["O", 0.5947, 0.3988, 0.2464], ["Ge", 0.9315, 0.1095, 0.5364], ["O", 0.9706, 0.6143, 0.8261], ["O", 0.2221, 0.8299, 0.7525], ["Hf", 0.1816, 0.3803, 0.5169], ["O", 0.9933, 0.0515, 0.5901], ["O", 0.5161, 0.2706, 0.3646], ["O", 0.3638, 0.388, 0.5084], ["O", 0.0165, 0.9541, 0.6713], ["O", 0.6856, 0.4361, 0.8222], ["Hf", 0.1052, 0.8116, 0.8219], ["Hf", 0.3453, 0.7752, 0.4887], ["O", 0.7844, 0.8813, 0.7261], ["O", 0.3037, 0.2203, 0.2916], ["O", 0.7094, 0.8197, 0.4056], ["O", 0.038, 0.6191, 0.6814], ["O", 0.8847, 0.3817, 0.6401], ["O", 0.7612, 0.07, 0.6844], ["H", 0.8428, 0.2841, 0.3521], ["H", 0.7677, 0.1835, 0.2274], ["H", 0.8084, 0.709, 0.2286], ["H", 0.2369, 0.5113, 0.2359], ["H", 0.9961, 0.4176, 0.8724], ["H", 0.7063, 0.8017, 0.9143], ["H", 0.6148, 0.4554, 0.8331], ["H", 0.295, 0.7742, 0.8831]]}, "structure_after_r2scan": {"lattice_angstrom": [[11.46, 0.0, 0.0], [-5.73, 9.924, 0.0], [0.0, 0.0, 24.56]], "sites_fractional": [["Mo", 0.1792, 0.7278, 0.0659], ["Se", 0.846, 0.3936, 0.9972], ["Se", 0.8456, 0.3951, 0.1329], ["Mo", 0.3459, 0.0608, 0.0655], ["Se", 0.014, 0.7281, 0.9973], ["Se", 0.0119, 0.7274, 0.133], ["Mo", 0.1794, 0.2275, 0.0658], ["Se", 0.8461, 0.8952, 0.9983], ["Se", 0.8462, 0.8939, 0.1331], ["Mo", 0.3455, 0.5599, 0.0666], ["Se", 0.0125, 0.2271, 0.9982], ["Se", 0.0129, 0.228, 0.1337], ["Mo", 0.5123, 0.8946, 0.067], ["Se", 0.1796, 0.5607, 0.9983], ["Se", 0.1779, 0.5604, 0.1334], ["Mo", 0.513, 0.3933, 0.0652], ["Se", 0.1796, 0.0615, 0.9977], ["Se", 0.1793, 0.0606, 0.1333], ["Mo", 0.6785, 0.7274, 0.0655], ["Se", 0.3459, 0.3945, 0.998], ["Se", 0.3477, 0.3929, 0.1334], ["Mo", 0.846, 0.0615, 0.066], ["Se", 0.5095, 0.7279, 0.9998], ["Se", 0.5128, 0.7269, 0.1343], ["Mo", 0.6794, 0.2276, 0.0654], ["Se", 0.3465, 0.8938, 0.9983], ["Se", 0.3449, 0.8947, 0.1339], ["Mo", 0.8468, 0.5609, 0.0648], ["Se", 0.5127, 0.2269, 0.9975], ["Se", 0.5126, 0.2268, 0.1331], ["Mo", 0.0132, 0.8943, 0.0652], ["Se", 0.6794, 0.5604, 0.9978], ["Se", 0.6799, 0.5607, 0.1321], ["Mo", 0.0118, 0.3936, 0.0655], ["Se", 0.6787, 0.0597, 0.9984], ["Se", 0.68, 0.0624, 0.134], ["Hf", 0.8298, 0.9407, 0.6479], ["O", 0.6164, 0.4578, 0.5631], ["O", 0.2426, 0.4331, 0.2476], ["O", 0.5161, 0.9502, 0.5048], ["O", 0.2533, 0.5605, 0.488], ["O", 0.2763, 0.9913, 0.3651], ["O", 0.2966, 0.2676, 0.3997], ["Ge", 0.7398, 0.5118, 0.5135], ["Ge", 0.8249, 0.5796, 0.7851], ["O", 0.2556, 0.5386, 0.797], ["Hf", 0.4781, 0.3315, 0.4336], ["Ge", 0.3565, 0.4639, 0.7895], ["Hf", 0.5132, 0.6431, 0.3868], ["O", 0.773, 0.3029, 0.3632], ["O", 0.5087, 0.5389, 0.3163], ["O", 0.4966, 0.5227, 0.8305], ["O", 0.386, 0.2483, 0.6089], ["O", 0.4334, 0.5287, 0.601], ["O", 0.089, 0.162, 0.4979], ["Hf", 0.6819, 0.9615, 0.7619], ["Hf", 0.8109, 0.2895, 0.4842], ["O", 0.8656, 0.4844, 0.5416], ["O", 0.8778, 0.3224, 0.7633], ["O", 0.9796, 0.8458, 0.8554], ["Hf", 0.3387, 0.7332, 0.7696], ["O", 0.4258, 0.7611, 0.5852], ["O", 0.7502, 0.8908, 0.8274], ["O", 0.185, 0.2209, 0.6925], ["Hf", 0.7202, 0.1668, 0.6221], ["O", 0.9585, 0.457, 0.4454], ["O", 0.7353, 0.7061, 0.2592], ["O", 0.2741, 0.8363, 0.6486], ["Hf", 0.0943, 0.8229, 0.6862], ["O", 0.6361, 0.7013, 0.9031], ["O", 0.0053, 0.3209, 0.863], ["O", 0.5221, 0.7597, 0.7933], ["O", 0.0385, 0.9736, 0.4069], ["O", 0.3099, 0.5263, 0.3688], ["Hf", 0.4357, 0.0306, 0.6911], ["Hf", 0.1036, 0.1739, 0.4101], ["O", 0.3894, 0.447, 0.7212], ["O", 0.1866, 0.3047, 0.5968], ["O", 0.1384, 0.9946, 0.7839], ["Hf", 0.6504, 0.9176, 0.4619], ["O", 0.51, 0.0472, 0.6158], ["O", 0.7846, 0.6728, 0.4983], ["Hf", 0.6649, 0.2619, 0.7691], ["Hf", 0.0102, 0.5626, 0.5966], ["Ge", 0.4433, 0.3894, 0.5688], ["O", 0.9615, 0.7531, 0.7507], ["O", 0.3279, 0.6386, 0.6938], ["O", 0.6716, 0.2121, 0.5456], ["O", 0.8395, 0.9559, 0.49], ["Ge", 0.5426, 0.7005, 0.5775], ["O", 0.1751, 0.5343, 0.6095], ["O", 0.4553, 0.2073, 0.4921], ["O", 0.741, 0.5021, 0.329], ["Hf", 0.8701, 0.8185, 0.4445], ["O", 0.9542, 0.2739, 0.5319], ["O", 0.1037, 0.3409, 0.4396], ["O", 0.0904, 0.2499, 0.34], ["O", 0.7815, 0.0482, 0.5811], ["O", 0.7956, 0.4681, 0.7285], ["O", 0.2303, 0.2908, 0.8018], ["O", 0.7488, 0.6801, 0.7965], ["O", 0.6845, 0.7719, 0.6171], ["O", 0.7051, 0.4076, 0.4545], ["O", 0.6313, 0.1972, 0.6921], ["Ge", 0.9382, 0.4343, 0.7064], ["O", 0.7546, 0.1185, 0.4479], ["O", 0.0828, 0.393, 0.7107], ["O", 0.1688, 0.708, 0.5453], ["O", 0.7817, 0.2602, 0.2518], ["O", 0.9543, 0.7152, 0.4027], ["O", 0.2428, 0.0035, 0.5762], ["O", 0.5461, 0.5275, 0.4309], ["O", 0.9432, 0.0971, 0.779], ["O", 0.4706, 0.7848, 0.4216], ["Hf", 0.2762, 0.365, 0.3134], ["O", 0.2059, 0.7204, 0.4243], ["O", 0.4874, 0.1106, 0.2823], ["Hf", 0.269, 0.1622, 0.7526], ["Hf", 0.0366, 0.2897, 0.7892], ["Hf", 0.4519, 0.0709, 0.5384], ["O", 0.2609, 0.0385, 0.6853], ["Hf", 0.155, 0.8693, 0.4209], ["Ge", 0.1338, 0.8448, 0.5477], ["Hf", 0.8817, 0.5168, 0.383], ["O", 0.4865, 0.9089, 0.7297], ["O", 0.5638, 0.7397, 0.5094], ["Hf", 0.178, 0.1183, 0.6234], ["Ge", 0.2987, 0.7026, 0.6337], ["O", 0.2704, 0.7795, 0.8462], ["Hf", 0.654, 0.287, 0.2929], ["O", 0.2894, 0.9198, 0.4885], ["O", 0.0446, 0.8576, 0.4933], ["O", 0.6664, 0.1075, 0.7996], ["O", 0.0379, 0.5341, 0.3463], ["O", 0.4497, 0.17, 0.7592], ["Hf", 0.1475, 0.5211, 0.4062], ["Hf", 0.2442, 0.4212, 0.6665], ["O", 0.0187, 0.7482, 0.6049], ["Ge", 0.645, 0.5402, 0.2825], ["Hf", 0.9156, 0.9031, 0.7886], ["Ge", 0.6237, 0.705, 0.8324], ["Ge", 0.3749, 0.1301, 0.3241], ["O", 0.6009, 0.3975, 0.2442], ["Ge", 0.929, 0.098, 0.5354], ["O", 0.9643, 0.5984, 0.823], ["O", 0.2171, 0.8135, 0.7508], ["Hf", 0.179, 0.3708, 0.5173], ["O", 0.9904, 0.0408, 0.5895], ["O", 0.513, 0.2609, 0.3639], ["O", 0.36, 0.3757, 0.507], ["O", 0.0135, 0.9418, 0.6705], ["O", 0.6813, 0.4219, 0.82], ["Hf", 0.0996, 0.7952, 0.821], ["Hf", 0.342, 0.7638, 0.487], ["O", 0.7802, 0.8683, 0.724], ["O", 0.3024, 0.2115, 0.2911], ["O", 0.707, 0.8078, 0.4046], ["O", 0.0336, 0.6042, 0.68], ["O", 0.8799, 0.3659, 0.6391], ["O", 0.7554, 0.0554, 0.6826], ["H", 0.8314, 0.2672, 0.355], ["H", 0.8347, 0.2166, 0.2512], ["H", 0.8032, 0.7211, 0.2325], ["H", 0.1932, 0.4732, 0.2331], ["H", 0.9885, 0.3866, 0.8799], ["H", 0.7145, 0.7856, 0.9137], ["H", 0.611, 0.4402, 0.8325], ["H", 0.2897, 0.7562, 0.8815]]}, "definitions": "The barrier for holes is the channel's valence edge less the insulator's, and that for electrons is the insulator's conduction edge less the channel's. By our own rule, the glass's valence edge passes over one filled level for every 20 anions, which in oxides usually puts it 0.2 to 0.7 eV under the highest, and with nitrogen can put it further. Its conduction edge passes over up to as many empty levels that are spread over fewer than ten atoms.", "run_times": ["r²SCAN and HSE06 on the channel in our DFT code, 2 runs (3 to 12 atoms): 10 to 58 s each on 16 vCPUs (AMD EPYC).", "melt, quench and vibrations of the glass with PET-MAD, 6 runs (102 atoms): 838 to 933 s each on 4 vCPUs (Intel Xeon).", "r²SCAN relaxation of the glass in our DFT code, 6 runs (102 atoms): 213 to 309 s each on 16 vCPUs (AMD EPYC).", "levels of the glass in our DFT code, once with HSE06 and twice with dielectric-dependent PBE0, 6 runs (102 atoms): 456 to 827 s each on 16 vCPUs (AMD EPYC, Intel Xeon).", "melt and quench of the film with PET-MAD, 16 runs (132 atoms): 987 to 2,175 s each on 4 vCPUs (AMD EPYC, Intel Xeon).", "relaxation of the sheet on the film with PET-MAD and D3, 16 runs (168 atoms): 378 to 940 s each on 4 vCPUs (AMD EPYC, Intel Xeon).", "r²SCAN+rVV10 relaxation of the stack in our DFT code, 16 runs (168 atoms): 111 to 201 s each on 16 vCPUs (AMD EPYC)."]}